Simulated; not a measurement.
{"title": "On MgF₂(110), one Mg atom takes 1 hfac in exchange for the surface's halide", "sort": "ligand exchange", "process": "A model of a step in thermal atomic layer etching. Materials and reagents are varied systematically, so this pair needn't be a known or workable etch.", "surface": "MgF₂(110). The reacting atom is one of the top Mg atoms, chosen for its low coordination. It starts with 5 F as neighbours, of which no F is terminal.", "notation": "Each energy is that of its equation's right side less the left, so it's negative where energy is released. What isn't in square brackets is a gas. hfac is hexafluoroacetylacetonate.", "series": [{"series": "On fluorides and fluorinated surfaces, a metal atom takes 1 hfac in exchange for the surface's halide", "what_changes": "the surface", "here": "MgF₂(110)"}, {"series": "On the (110) face of a rutile difluoride, a metal atom takes 1 hfac in exchange for the surface's halide", "what_changes": "the compound", "here": "MgF₂"}, {"series": "On MgF₂(110), one Mg atom takes 1 of an anionic ligand in exchange for the surface's halide", "what_changes": "the ligand", "here": "hfac"}, {"series": "On MgF₂(110), one Mg atom takes one hfac after another", "what_changes": "their number", "here": 1}], "method": {"slab": "The slab was cut from the crystal, at r²SCAN+rVV10's lattice, as a stoichiometric and nonpolar one whose ending the learned potential PET-MAD chose. Both its sides were relaxed in r²SCAN+rVV10 before its lowest atoms were held. For this record DFT relaxed all but the 40 held atoms of the slab's 144 (Mg₄₈F₉₆), in a periodic cell of 13.02 by 13.78 Å at 62° (1.58 nm²) that is 30 Å high.", "dft": "Plane-wave PAW DFT in our DFT code, with a cutoff of 570 eV (around which the plane waves fade out), the Γ point alone, Gaussian smearing of 0.02 eV and a dipole correction. Each gas is one molecule in a box, at the same cutoff. Structures were converged on r²SCAN+rVV10's own forces, to 0.03 eV/Å unless a doubt says otherwise, by our optimiser, in which a learned potential only chooses the next point. Each energy is then a single point with a search for lower electronic states, magnetic ones included. The values in HSE06-D3(BJ), rev-vdW-DF2, RPBE and ωB97M-V are such single points on r²SCAN+rVV10's structures, and not those methods' own minima or saddles. RPBE has no dispersion term, so can put a state that dispersion binds, as it does a large adsorbed molecule, far too high. VASP 6.6.1 repeated r²SCAN+rVV10's single points, with its own PAW datasets and a cutoff of 600 eV.", "search": "Each changed surface was searched with the potential PET-MAD-S 1.6, learned from r²SCAN without spin, with D3(BJ) added, in 192 to 528 relaxations from random starts, short hot dynamics, ligands placed anew and hops of anions. Only forms in which every ligand is whole and bonded to the reacting atom, and no other metal atom has moved by over 1.6 Å, were counted. Those counts include a deeper search, from new starts and with more moves of anions, for the surface without its Mg atom and 2 F. The vacancy was also searched without the limit on moves. Molecules' shapes and spins were searched with the learned potential OrbMol-v2. DFT relaxed the lowest one or few of each, and its own lowest is given. A lower form may exist.", "crystal": "The bulk crystal is MgF₂ in the space group P4_2/mnm, relaxed in r²SCAN+rVV10, with a 5×5×7 mesh of k-points."}, "known_errors": ["This sort missed our check against the temperatures at which chlorosilanes and TiCl₄ begin to etch fluoride powders, which tests only an order. Over 17 cases, the energy of an atom's whole removal from one flat face in r²SCAN+rVV10 put 28 of 38 like pairs (74%) in the measured order, where the mark was 75% and chance gives 50%. Those cases rest on seven slabs, and no other ligand or sort of surface was tested.", "A search with twice the effort and another seed led DFT to a form of one of the changed surfaces over 0.1 eV lower in 11 of 46 repeated cases (by up to 1.33 eV). Those repeats were made without any deeper search. On halides, slabs with 1.5 to 2.1 times the atoms changed 12 cases' energies by 0.076 eV on average (2.1% of their mean size), and by at most 0.22. VASP, on the same structures and where it found the same total moments, changed 26 cases' energies by 0.035 eV on average (1.3% of their mean size), and by at most 0.18. A finer k-mesh changed 24 cases' energies by 0.007 eV on average (0.2% of their mean size), and by at most 0.08.", "With two or more ligands on the atom, one search alone can miss a far lower form. ", "Molecules and crystals passed our check of the changes between like cases, against measured or tabulated enthalpies, which include the vibrations that these energies lack. r²SCAN+rVV10's mean errors, with their shares of the enthalpies' mean size, were 0.17 eV (5%) for 19 sublimations of halides, 0.10 eV (9%) for 13 gaseous dimers and adducts, 0.31 eV (33%) for 9 gas reactions that each exchange two to four F for Cl (half of it from InF₃ alone) and 0.33 eV (35%) for 4 reactions that form gaseous acetylacetonates. In the first two groups its values mostly lie above the enthalpies. On r²SCAN+rVV10's structures the four shares were 4, 8, 50 and 52% in HSE06-D3(BJ); 11, 10, 39 and 46% in rev-vdW-DF2; 43, 42, 41 and 53% in RPBE; 4, 5, 35 and 24% in ωB97M-V.", "Energies are electronic ones, extrapolated to no smearing, with no zero-point, thermal or entropy terms and no spin–orbit coupling. They hold for this slab and coverage, and the slab's size wasn't varied for this case.", "These are differences between minima. No barrier was calculated, nor any decomposition of the ligands, and each gas is the one written molecule, though some would condense or form larger ones."], "values": [{"quantity": "energy to take up the last ligand from its acid", "definition": "[the starting surface] + Hhfac → [the surface with 1 hfac on its Mg atom and 1 F fewer] + HF", "eV": {"r²SCAN+rVV10": -0.69, "HSE06-D3(BJ)": -0.56, "rev-vdW-DF2": -0.41, "RPBE": 0.62, "ωB97M-V": -0.7, "r²SCAN+rVV10 in VASP": -0.72}, "agreement": "The 4 methods with dispersion agree on the sign, and span 0.29 eV, or 42% of r²SCAN+rVV10's value. RPBE, without dispersion, has the opposite sign to r²SCAN+rVV10."}, {"quantity": "energy for the atom to leave with its ligands", "definition": "[the surface with 1 hfac on its Mg atom and 1 F fewer] → [the surface without its Mg atom and 2 F] + MgF(hfac)", "eV": {"r²SCAN+rVV10": 5.98, "HSE06-D3(BJ)": 5.59, "rev-vdW-DF2": 5.05, "RPBE": 3.02, "ωB97M-V": 5.74, "r²SCAN+rVV10 in VASP": 6.08}, "agreement": "The 4 methods with dispersion agree on the sign, and span 0.93 eV, or 16% of r²SCAN+rVV10's value. RPBE, without dispersion, has the same sign as r²SCAN+rVV10."}, {"quantity": "energy for the atom to leave as its plain halide", "definition": "[the starting surface] → [the surface without its Mg atom and 2 F] + MgF₂", "eV": {"r²SCAN+rVV10": 6.21, "HSE06-D3(BJ)": 5.95, "rev-vdW-DF2": 5.42, "RPBE": 4.37, "ωB97M-V": 5.95, "r²SCAN+rVV10 in VASP": 6.28}, "agreement": "The 4 methods with dispersion agree on the sign, and span 0.79 eV, or 13% of r²SCAN+rVV10's value. RPBE, without dispersion, has the same sign as r²SCAN+rVV10."}, {"quantity": "energy of the whole removal from this site", "definition": "[the starting surface] + Hhfac → [the surface without its Mg atom and 2 F] + MgF(hfac) + HF", "eV": {"r²SCAN+rVV10": 5.29, "HSE06-D3(BJ)": 5.02, "rev-vdW-DF2": 4.64, "RPBE": 3.64, "ωB97M-V": 5.05, "r²SCAN+rVV10 in VASP": 5.36}, "agreement": "The 4 methods with dispersion agree on the sign, and span 0.65 eV, or 12% of r²SCAN+rVV10's value. RPBE, without dispersion, has the same sign as r²SCAN+rVV10."}, {"quantity": "energy of the vacancy's healing", "definition": "[the surface without its Mg atom and 2 F] → [the surface without its Mg atom and 2 F, with its other metal atoms free to change sites]", "eV": {"HSE06-D3(BJ)": -0.99, "rev-vdW-DF2": -1.0, "RPBE": -0.99, "ωB97M-V": -1.03, "r²SCAN+rVV10 in VASP": -1.06}}, {"quantity": "energy of the whole removal from the bulk crystal", "definition": "[one Mg atom's share of the bulk crystal] + Hhfac → MgF(hfac) + HF", "eV": {"r²SCAN+rVV10": 3.46, "HSE06-D3(BJ)": 3.31, "rev-vdW-DF2": 3.03, "RPBE": 2.31, "ωB97M-V": 3.27}, "agreement": "The 4 methods with dispersion agree on the sign, and span 0.43 eV, or 12% of r²SCAN+rVV10's value. RPBE, without dispersion, has the same sign as r²SCAN+rVV10."}], "notes": ["The energies of leaving and removal are to the vacancy at the atom's own site. Adding the energy of healing gives them once its neighbours have moved."], "states": {"about": "All of these are r²SCAN+rVV10's, unless a key names another method. An atom's number is its place in the cell, and a bonded neighbour is any atom within about 1.3 times the sum of the covalent radii. A slab's gap and edges are those of the whole thin slab at its k-points, surface states and underside included, so they aren't the material's own. Where a molecule has no bound empty level, its LUMO is a state of its box. The dipole is the whole cell's, and is positive where its positive end is on top. Numbers differ from state to state. Positions are those of the reacting atom, its ligands and their bonded neighbours, or of the atoms around a vacancy, with the vacuum along +z.", "each": [{"state": "the starting surface", "formula": "Mg₄₈F₉₆", "bonded_neighbours_Å": {"Mg47": "F111 1.91, F96 1.96, F128 1.96, F121 1.96, F118 1.96"}, "bonds_that_tie_it_to_the_surface_Å": {"Mg47": [1.91, 1.96, 1.96, 1.96, 1.96]}, "bader_charges_e": {"Mg47": 1.8}, "gap_eV": {"r²SCAN+rVV10": 6.8, "HSE06-D3(BJ)": 8.13}, "band_edges_from_the_vacuum_eV": {"r²SCAN+rVV10": {"highest_filled": -9.19, "lowest_empty": -2.39}, "HSE06-D3(BJ)": {"highest_filled": -10.33, "lowest_empty": -2.2}}, "dipole_e_Å": 0.01, "positions_Å": "Mg47 3.25 3.04 13.72; F96 2.03 4.55 13.90; F111 3.25 3.04 11.81; F118 4.48 1.52 13.90; F121 4.49 4.55 13.90; F128 2.03 1.52 13.91"}, {"state": "the surface with 1 hfac on its Mg atom and 1 F fewer", "formula": "Mg₄₈C₅HO₂F₁₀₁", "other_starts_relaxed_by_dft_lie_higher_by_eV": [0.09], "bonded_neighbours_Å": {"Mg47": "F128 1.98, F111 1.98, F96 1.98, F121 2.01, F118 2.02, O144 2.02"}, "bonds_that_tie_it_to_the_surface_Å": {"Mg47": [1.98, 1.98, 1.98, 2.01, 2.02]}, "ligands'_bonds_to_metal_atoms_Å": ["hfac: O144–Mg47 2.02, F147–Mg46 2.25, O156–Mg34 2.12, O156–Mg36 2.05"], "rise_from_its_starting_place_Å": 0.11, "bader_charges_e": {"Mg47": 1.8, "O144": -1.25, "O156": -1.34, "sum over the ligands": -0.9}, "gap_eV": {"r²SCAN+rVV10": 3.24, "HSE06-D3(BJ)": 4.13}, "band_edges_from_the_vacuum_eV": {"r²SCAN+rVV10": {"highest_filled": -7.43, "lowest_empty": -4.18}, "HSE06-D3(BJ)": {"highest_filled": -7.94, "lowest_empty": -3.81}}, "dipole_e_Å": 0.46, "positions_Å": "Mg34 6.51 1.46 13.72; Mg36 6.52 4.63 13.81; Mg42 9.76 3.03 13.78; Mg46 3.25 0.00 13.77; Mg47 3.28 3.03 13.83; F96 2.04 4.58 13.92; F111 3.24 3.05 11.85; F118 4.54 1.47 13.66; F121 4.54 4.60 13.75; F128 2.02 1.50 13.84; O144 3.76 2.81 15.78; C145 4.30 2.09 16.62; C146 3.42 0.91 17.09; F147 3.36 0.02 16.02; F148 2.18 1.27 17.36; F149 3.92 0.22 18.11; C150 5.61 2.21 17.13; C151 6.61 2.77 16.36; C152 7.98 3.07 16.99; F153 8.19 2.45 18.14; F154 8.99 2.70 16.14; F155 8.11 4.39 17.17; O156 6.53 3.05 15.12; H157 5.87 1.75 18.08"}, {"state": "Hhfac", "formula": "C₅H₂O₂F₆", "bonded_neighbours_Å": {"H1": "O14 1.01"}, "bader_charges_e": {"H1": 0.65, "O14": -1.16}}, {"state": "HF", "formula": "HF", "bonded_neighbours_Å": {"H1": "F2 0.92"}, "bader_charges_e": {"H1": 0.72, "F2": -0.72}}, {"state": "the surface without its Mg atom and 2 F", "formula": "Mg₄₇F₉₄", "other_starts_relaxed_by_dft_lie_higher_by_eV": [0.09, 0.3], "bonded_neighbours_Å": {"F109": "Mg31 1.88, Mg29 1.89", "F94": "Mg47 1.87, Mg22 1.88", "F116": "Mg46 1.85, Mg34 1.88", "F125": "Mg20 1.86, Mg46 1.88", "Mg47": "F94 1.87, F131 1.89, F112 1.94, F97 2.03, F121 2.07", "Mg36": "F130 1.87, F131 1.88, F117 1.92, F119 2.04, F118 2.06", "Mg22": "F94 1.88, F127 1.89, F96 1.94, F126 1.98, F95 2.09", "Mg20": "F125 1.86, F133 1.90, F124 1.94, F126 1.99, F93 2.02"}, "gap_eV": {"r²SCAN+rVV10": 6.23, "HSE06-D3(BJ)": 7.53}, "dipole_e_Å": 0.28, "positions_Å": "Mg20 -0.02 1.34 13.72; Mg22 0.05 4.73 13.71; Mg36 6.48 4.38 13.76; Mg47 3.29 5.99 13.79; F94 1.91 4.73 13.98; F109 3.29 3.06 11.81; F116 4.62 1.34 13.96; F125 1.82 1.34 13.99"}, {"state": "MgF(hfac)", "formula": "MgC₅HO₂F₇", "bonded_neighbours_Å": {"Mg1": "F2 1.75, O3 1.94, O15 1.94"}, "bader_charges_e": {"Mg1": 1.77, "F2": -0.89, "O3": -1.29, "O15": -1.29}, "homo_lumo_gap_eV": {"r²SCAN+rVV10": 3.56, "HSE06-D3(BJ)": 4.41}, "positions_Å": "Mg1 7.50 11.11 9.60; F2 6.47 12.53 9.65; O3 8.92 10.51 8.42; C4 9.57 9.43 8.53; C5 10.64 9.25 7.43; F6 10.06 9.26 6.23; F7 11.52 10.26 7.48; F8 11.31 8.10 7.56; C9 9.42 8.44 9.50; C10 8.47 8.56 10.51; C11 8.35 7.44 11.56; F12 8.58 7.94 12.78; F13 9.21 6.44 11.34; F14 7.11 6.94 11.54; O15 7.66 9.52 10.69; H16 10.05 7.57 9.46"}, {"state": "MgF₂", "formula": "MgF₂", "bonded_neighbours_Å": {"Mg1": "F3 1.74, F2 1.74"}, "bader_charges_e": {"Mg1": 1.78, "F3": -0.89}}, {"state": "the surface without its Mg atom and 2 F, with its other metal atoms free to change sites", "formula": "Mg₄₇F₉₄", "bonded_neighbours_Å": {"Mg22": "F95 1.91, F110 1.92, F120 1.97, F117 1.98, F127 1.99", "F110": "Mg22 1.92, Mg29 1.98, Mg31 1.99", "F117": "Mg46 1.95, Mg22 1.98, Mg34 2.05", "F95": "Mg22 1.91, Mg47 1.91", "F127": "Mg46 1.99, Mg22 1.99, Mg20 2.01", "F120": "Mg22 1.97, Mg47 1.97, Mg36 1.98", "Mg20": "F94 1.87, F133 1.90, F126 1.96, F93 2.01, F127 2.01", "Mg24": "F97 1.87, F128 1.90, F100 1.96, F99 2.01, F98 2.01"}, "gap_eV": {"r²SCAN+rVV10": 6.66, "HSE06-D3(BJ)": 7.96}, "dipole_e_Å": 0.46}]}, "run_times": ["r²SCAN+rVV10 relaxation in our DFT code, with the learned potential PET-MAD choosing the steps, 7 runs (141 to 157 atoms): 34 to 71 s each on 16 vCPUs (AMD EPYC).", "r²SCAN+rVV10 single point in our DFT code, with a search for lower electronic states, 7 runs (141 to 157 atoms): 56 to 85 s each on 16 vCPUs (AMD EPYC).", "search for low forms with the learned potential PET-MAD and D3(BJ), 5 runs (141 to 157 atoms): 2,482 to 3,923 s each on 16 vCPUs (AMD EPYC, Intel Xeon).", "search for low forms with the learned potential PET-MAD and D3(BJ) (144 atoms): 3,133 s on 32 vCPUs (AMD EPYC).", "rev-vdW-DF2 single point in our DFT code, with a search for lower electronic states, 4 runs (141 to 157 atoms): 37 to 60 s each on 16 vCPUs (AMD EPYC).", "RPBE single point in our DFT code, with a search for lower electronic states, 4 runs (141 to 157 atoms): 31 to 47 s each on 16 vCPUs (AMD EPYC).", "HSE06-D3(BJ) single point in our DFT code, with a search for lower electronic states (144 atoms): 17 s on one H100.", "ωB97M-V single point in our DFT code, with a search for lower electronic states, 4 runs (141 to 157 atoms): 32 to 49 s each on one H200.", "HSE06-D3(BJ) single point in our DFT code, with a search for lower electronic states, 3 runs (141 to 157 atoms): 14 to 21 s each on one H200.", "search for a molecule's low forms with the learned potential OrbMol-v2, 4 runs (2 to 16 atoms): 16 to 89 s each on 8 vCPUs (AMD EPYC).", "r²SCAN+rVV10 relaxation of a molecule in our DFT code, with the learned potential OrbMol-v2 choosing the steps, 4 runs (2 to 16 atoms): 12 to 34 s each on 16 vCPUs (AMD EPYC).", "r²SCAN+rVV10 single point of a molecule in our DFT code, with a search for lower electronic states, 2 runs (15 to 16 atoms): 29 to 39 s each on 16 vCPUs (AMD EPYC).", "rev-vdW-DF2 single point of a molecule in our DFT code, with a search for lower electronic states, 2 runs (15 to 16 atoms): 20 to 32 s each on 16 vCPUs (AMD EPYC).", "RPBE single point of a molecule in our DFT code, with a search for lower electronic states, 2 runs (15 to 16 atoms): 13 to 16 s each on 16 vCPUs (AMD EPYC).", "HSE06-D3(BJ) single point of a molecule in our DFT code, with a search for lower electronic states, 2 runs (15 to 16 atoms): 13 to 19 s each on one H200.", "ωB97M-V single point of a molecule in our DFT code, with a search for lower electronic states, 2 runs (15 to 16 atoms): 22 to 25 s each on one H200.", "r²SCAN+rVV10 single point of a molecule in our DFT code, with a search for lower electronic states, 2 runs (2 to 3 atoms): 31 to 32 s each on 8 vCPUs (AMD EPYC).", "rev-vdW-DF2 single point of a molecule in our DFT code, with a search for lower electronic states, 2 runs (2 to 3 atoms): 17 to 18 s each on 8 vCPUs (AMD EPYC).", "RPBE single point of a molecule in our DFT code, with a search for lower electronic states, 2 runs (2 to 3 atoms): 9 to 12 s each on 8 vCPUs (AMD EPYC).", "HSE06-D3(BJ) single point of a molecule in our DFT code, with a search for lower electronic states, 2 runs (2 to 3 atoms): 19 to 21 s each on 8 vCPUs (AMD EPYC).", "ωB97M-V single point of a molecule in our DFT code, with a search for lower electronic states, 2 runs (2 to 3 atoms): 62 to 66 s each on 8 vCPUs (AMD EPYC).", "r²SCAN+rVV10 single point of the bulk crystal in our DFT code, with a search for lower electronic states (6 atoms): 4 s on 16 vCPUs (AMD EPYC).", "rev-vdW-DF2 single point of the bulk crystal in our DFT code, with a search for lower electronic states (6 atoms): 4 s on 16 vCPUs (AMD EPYC).", "RPBE single point of the bulk crystal in our DFT code, with a search for lower electronic states (6 atoms): 3 s on 16 vCPUs (AMD EPYC).", "HSE06-D3(BJ) single point of the bulk crystal in our DFT code, with a search for lower electronic states (6 atoms): 53 s on 16 vCPUs (AMD EPYC).", "ωB97M-V single point of the bulk crystal in our DFT code, with a search for lower electronic states (6 atoms): 18 s on one H200."]}